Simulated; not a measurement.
{"formula": "NbRu", "space_group": "P4/mmm", "property": "core-level shift in X-ray photoemission", "of": {"line": "Ru 3d", "reference": "ruthenium, in space group 194"}, "method": {"name": "r²SCAN without spin–orbit coupling, with a core electron lifted to the Fermi level on one atom in a supercell of 32 atoms, and the valence electrons relaxed (ΔSCF). Our own script subtracts the reference crystal's result", "program": "VASP 6.6.1", "known_error": "In our tests on 43 lines of metals it missed the measured shifts by 0.3 eV on average, and Pd's and Pt's in intermetallics were about 0.6 too high."}, "notes": ["A positive shift is a higher binding energy than the reference's. The initial-state part is from the level's depth in the ground state, and the screening part is positive where the hole is screened less well than in the reference. Satellites, vibrations and surfaces are left out.", "The level's depth is from the crystal's own cell, and the screening part from two runs of the supercell with the same settings, with the hole and without. There the hole's atom is a species of its own, and the others may have softer PAW files.", "The reference was calculated at its measured structure.", "The remaining notes are on the crystal's structure and ground state.", "A real form can lie above another if it is made at high pressure or temperature. DFT can also misrank two forms, as r²SCAN puts rutile above anatase, and hcp Co above bcc."], "caution": "The crystal's structure or ground state is in some doubt; see the notes after the results.", "values": {"binding_energy_from_the_fermi_level_eV": 279.83, "binding_energy_shift_eV": -0.17, "initial_state_part_eV": -0.11, "screening_part_eV": -0.05, "counted_from": "the Fermi level", "reference_counted_from": "the Fermi level"}, "structure": {"cell": {"a": 3.051, "c": 3.39}, "sites": [["Nb", "1a", 0, 0, 0], ["Ru", "1d", 0.5, 0.5, 0.5]], "relaxed_in": "r²SCAN", "starting_structure": "a calculated one from the Materials Project"}, "ground_state": {"method": "r²SCAN", "program": "our DFT code", "energy_above_hull_meV_per_atom": 80, "magnetic_order": "none"}, "notes_on_the_results": {"notes": ["The remaining notes are on the crystal's structure and ground state.", "The crystal lies 80 meV per atom above another structure of this formula, one built by analogy with a form of Nb₅VRu₆, in space group Immm."]}, "run_times": {"this_property": ["VASP, r²SCAN ground state with its core levels, 2 runs (2 atoms): 35 s (9,216 k-points) and 38 s (6,656 k-points) on 16 vCPUs (AMD EPYC).", "VASP, r²SCAN ΔSCF core-level binding energy from a ground state and a core-hole run, 2 runs: 7.2 min (36 atoms, 4×4×4 k-mesh) and 11 min (32 atoms, 75 k-points) on 16 vCPUs (AMD EPYC).", "Together these used 5.1 vCPU-hours.", "Its runs, timed or not, include those on its reference."]}}